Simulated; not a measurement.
{"formula": "Cr3(PO4)2", "space_group": "P2_1/c", "property": "a calculation that gave no result", "of": {"calculation": "the electrons' response", "settings": {"functional": "hse06"}}, "method": {"name": "the electrons' response in HSE06, for the crystal as relaxed in r²SCAN+U (U = 1 eV on Cr)", "program": "dft"}, "notes": ["The remaining notes are on the crystal's structure and ground state.", "In our tests on oxides, the gap in r²SCAN with a U missed measured ones by 0.5 eV on average, and was about as often too wide as too narrow.", "r²SCAN+U can choose the wrong magnetic order, or give one to a crystal that really has none."], "caution": "The crystal's structure or ground state is in some doubt; see the notes after the results.", "structure": {"cell": {"a": 4.97, "b": 9.514, "c": 8.099, "beta": 126.84}, "sites": [["Cr", "2a", 0, 0, 0], ["Cr", "4e", 0.2042, 0.1217, 0.6505], ["P", "4e", 0.3421, 0.6814, 0.3496], ["O", "4e", 0.0971, 0.5842, 0.1629], ["O", "4e", 0.2171, 0.6696, 0.817], ["O", "4e", 0.3124, 0.1768, 0.1141], ["O", "4e", 0.3835, 0.6154, 0.5397]], "relaxed_in": "r²SCAN+U (U = 1 eV on Cr)", "starting_structure": "a calculated one from the Materials Project"}, "ground_state": {"method": "r²SCAN+U", "program": "dft", "energy_above_hull_meV_per_atom": 41, "magnetic_order": "antiferromagnetic"}, "notes_on_the_results": {"notes": ["It was stopped before it finished.", "The remaining notes are on the crystal's structure and ground state.", "The crystal's relaxation moved far from the starting structure."]}, "run_times": {"this_calculation": ["HSE06 single point (52 atoms, 12 k-points, spin-polarised): 63 min on 16 vCPUs (AMD EPYC).", "HSE06 DFPT permittivity and Born charges with their ground state, unfinished (52 atoms, 12 k-points, spin-polarised): 10 h on 32 vCPUs (AMD EPYC).", "Together these used 337 vCPU-hours."]}}